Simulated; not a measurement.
{"formula": "ZnSnN2", "space_group": "I-42d", "property": "self-trapping of a carrier as a small polaron", "of": {"carrier": "hole"}, "method": {"name": "r²SCAN supercell at one k-point, searched from several distortions in PBEsol, with the carrier's self-interaction avoided by taking its energy from an orbital of the distorted, neutral cell and its forces from a run with a twentieth of it", "program": "VASP 6.6.1, with our DFT code for the permittivities", "known_error": "In 34 cases in oxides and halides, of which only three were free holes, it agreed with measurement on whether a carrier traps itself."}, "notes": ["The values leave out spin–orbit coupling."], "caution": "Some of these results are doubtful; see the notes after them.", "structure": {"cell": {"a": 4.745, "c": 9.575}, "sites": [["Zn", "4a", 0, 0, 0], ["Sn", "4b", 0, 0, 0.5], ["N", "8d", 0.2468, 0.25, 0.125]], "relaxed_in": "r²SCAN", "starting_structure": "a calculated one from the Open Quantum Materials Database"}, "values": {"trapping_energy_eV": 0.0}, "ground_state": {"method": "r²SCAN", "program": "our DFT code", "energy_above_hull_meV_per_atom": 8, "magnetic_order": "none"}, "notes_on_the_results": {"notes": ["The supercell has 64 atoms, and its images lie 9.5 Å apart. In that cell, at one mean-value k-point, away from Γ, VASP relaxed one starting distortion with PBEsol, in which it never bound the hole, and then that one with r²SCAN. In r²SCAN, at that k-point, the undistorted cell's highest filled orbital is 68% on N, 21% on Zn and 11% on Sn, counting only what lies within spheres about the atoms.", "No self-trapped hole was found. From the likeliest starting structure it spread too far to count as localised in both functionals, even when the forces that it exerts on the atoms were artificially increased. So the trapping energy is given as 0. A large polaron, wider than the cell, isn't ruled out.", "A starting distortion around a single atom was calculated for N, and for no other element. The valence-band top is mixed with Zn's 3d levels, which r²SCAN puts too high. That favours a free hole, so a hole that would trap itself may have been missed.", "The remaining notes are on the crystal's structure and ground state.", "The crystal lies 8 meV per atom above another structure of this formula, one from the Materials Project in space group Pna2_1.", "In r²SCAN, a gap as narrow as this crystal's is often half the real one, or less."]}, "run_times": {"this_property": ["Our DFT code, r²SCAN single point (8 atoms, 75 k-points): 5 s on 4 vCPUs (AMD EPYC).", "Our DFT code, r²SCAN DFPT permittivity and Born charges with their ground state (8 atoms, 75 k-points): 3.1 min on 4 vCPUs (AMD EPYC).", "Our DFT code, r²SCAN DFPT Γ-point phonons with their ground state (8 atoms, 75 k-points): 10 min on 4 vCPUs (AMD EPYC).", "pydefect, finite-size charge corrections: 2 s on 4 vCPUs (Intel Xeon)."]}}